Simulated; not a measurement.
{"film": "amorphous Ga₂O₃", "defect": "one H in an oxygen vacancy", "method": "Plane-wave PAW DFT in VASP 6.6.1, with the potentials In_d, Ga_d_GW, Zn, O and H, at 450 eV, in a periodic amorphous cell of about 72 metal atoms, made self-consistent at the one k-point (¼, ¼, ¼). Each run begins with a rough one in PBEsol, which in a charged cell gives a BRMIX warning, as it starts from neutral atoms. Every run is a single point at a structure that r²SCAN relaxed in our DFT code, in a cell that a learned potential had quenched. A defect's structure is a minimum from a search about one site. It needn't be the lowest there, nor its charge the stable one. The cell has one defect for about 100 O, and a uniform background cancels any charge. Its O are matched to the perfect film's by the least movement, which also names any vacant site, and a distance from the defect is from the nearest of that site and its H. r²SCAN and LAK are meta-GGAs, and HSE06 is a screened hybrid. A quadrupole coupling, as NMR sees it, is C_Q = eQV_zz/h, where V_zz is the largest principal value in size of the electric field gradient at the nucleus, with the atoms at rest and no spin. η is that tensor's asymmetry, from 0 to 1, and near 1 the sign of C_Q means little. Q is 2.85783 for ²H, −25.58 for ¹⁷O, 772 for ¹¹⁵In, 107 for ⁷¹Ga and 122 for ⁶⁷Zn, in mb (Pyykkö, Mol. Phys. 116, 1328, 2018), the last good to 8%. The cores are frozen, so their polarisation is left out. The atoms described are any H, any hydroxyl's O, the nearest metal to any H on metal and, where electrons are trapped, the nearby metal or pair of metals whose spheres gain most s electrons in r²SCAN. Beside an H, those must also match the metals that hold the electrons in our DFT code. If that leaves no O or no metal, the most changed one is added, which is that within 4 Å whose 1s level the defect moves most, up or down. In, Ga and Zn count as bonded to O within 2.65, 2.35 and 2.5 Å, and to H within 2.45, 2.2 and 2.25, and H to O within 1.3.", "film's_making": "The film is modelled by 8 cubic, periodic and stoichiometric cells of 180 atoms, with no surface and no hydrogen of their own. A learned potential cooled each from a melt, at 10 K/ps from 1,900 to 700 K, at no pressure. r²SCAN relaxed the cells to zero pressure, though a cube keeps a shear stress of about 1 GPa, and aged them: it put a vacancy (neutral, and +2) or a proton at each O, or a hydride beside each metal atom, relaxed, undid that and relaxed again, and kept any form that was over 0.04 eV lower with no O–O or metal–metal bond. A wider search can still find lower ones. A sputtered or ALD film isn't made so, and its structure may differ.", "known_errors": "Against PySCF's r²SCAN with all electrons in 11 small molecules, the gradients at In, Ga and Zn were on average 10 to 12% too small with the usual potentials, and 2 to 4% with semicore ones, which free the next s and p shells. With either they were about 4% too small at O, and 3% too large at H. In four cells of amorphous InGaZnO₄, semicore potentials raised In's by 10%, Ga's by 9% and Zn's by 4%. No value here is corrected for that. In five defects' cells with the usual potentials, a cutoff of 600 eV or four k-points moved an element's in r²SCAN by under 1% on average. No larger cell was tried, and no second code has repeated a film.", "lab_check": "Against seven measured couplings of Zn, Ga and O in crystalline oxides and hydroxides, r²SCAN's median miss was 20%, which misses our bar of 15%, LAK's 20% and HSE06's 18%. r²SCAN's were 20 to 26% too small at three Ga, 43% at the one Zn, and up to 17% too large at three O. With semicore potentials, which we tried afterwards, its median miss was 18%. We found none at In or H, or in a film.", "series": "Quadrupole couplings: single H atoms in oxygen vacancies in amorphous Ga₂O₃", "cell": {"name": "cell 3, site 165", "atoms_with_no_defect": "Ga72 O108", "side_Å": 12.74, "film's_density_g/cm³": 5.26}, "charge": "+1", "hydrogen_is": "H on metal", "metals_about_the_vacant_site_in_the_perfect_film": "Ga3", "atoms_within_4_Å_of_the_defect_or_described_below,_by_their_numbers_in_this_cell,_xyz_in_Å": "the vacant site: 0.18 -0.19 0.00; H 179: 0.00 0.00 0.00; Ga 54: -1.33 -0.77 -0.60; Ga 68: 0.04 0.68 1.59; O 167: 1.96 0.58 1.27; Ga 50: 2.46 0.40 -0.42; O 78: -0.39 -2.53 -0.48; O 75: -0.53 -0.23 -2.40; O 135: -1.73 -0.14 1.80; O 83: -2.56 0.73 -0.58; O 77: -0.87 2.28 1.24; O 147: 2.35 -1.12 -1.51; O 177: 1.65 1.77 -1.44; Ga 30: 0.33 1.39 -2.65; Ga 26: 1.21 -2.68 -1.38; O 93: 1.54 -2.21 1.90; O 170: 0.58 0.30 3.28; Ga 8: -2.69 1.49 1.48; O 136: -2.91 -1.83 -0.25; Ga 2: 2.50 -0.69 2.63; O 91: -1.01 2.58 -2.24; O 140: -0.99 -2.76 2.43; Ga 31: -0.92 -3.69 0.88; Ga 51: -2.67 1.77 -2.07", "about_this_form": ["The film doesn't go back once this defect is undone, so its changes include a lasting rearrangement."], "nuclei": [{"nucleus": "²H of atom 179", "is": "an H on metal", "neighbours_(and_how_many_O_each_metal_has)": "Ga at 1.65 Å (4 O), Ga at 1.73 Å (4 O); nearest O at 2.40 and 2.47 Å", "C_Q_MHz": {"r²SCAN": 0.07, "LAK": 0.073, "HSE06": 0.072}, "η": {"r²SCAN": 0.54, "LAK": 0.55, "HSE06": 0.54}}, {"nucleus": "¹⁷O of atom 93", "is": "the most changed O within 4 Å", "neighbours_(and_how_many_O_each_metal_has)": "Ga at 1.92 Å (5 O), Ga at 1.94 Å (6 O), Ga at 1.96 Å (5 O)", "from_the_defect_Å": 3.09, "in_the_perfect_film": "Ga at 1.84 Å (4 O), Ga at 1.90 Å (4 O), Ga at 2.06 Å (6 O)", "moved_from_there_Å": 1.03, "in_the_perfect_film_in_r²SCAN": {"C_Q_MHz": 5.8, "η": 0.54}, "C_Q_MHz": {"r²SCAN": -4.36, "LAK": -4.2, "HSE06": -4.46}, "η": {"r²SCAN": 0.82, "LAK": 0.77, "HSE06": 0.83}}, {"nucleus": "⁷¹Ga of atom 54", "is": "the nearest metal to an H on metal", "neighbours": "O at 1.93, 1.94, 2.00 and 2.05 Å; H at 1.65 Å; nearest metal Ga at 2.96 Å", "from_the_defect_Å": 1.65, "in_the_perfect_film": "O at 1.81, 1.91, 1.96, 2.03 and 2.09 Å; nearest metal Ga at 2.94 Å", "moved_from_there_Å": 0.32, "in_the_perfect_film_in_r²SCAN": {"C_Q_MHz": -23.6, "η": 0.47}, "C_Q_MHz": {"r²SCAN": 27.4, "LAK": 27.7, "HSE06": 27.9}, "η": {"r²SCAN": 0.4, "LAK": 0.4, "HSE06": 0.39}}], "other_atoms_within_4_Å": {"columns": "the atom (and its neighbours), its distance from the defect in Å, C_Q in MHz in the perfect film in r²SCAN, the same here in r²SCAN, LAK and HSE06, and η here in r²SCAN", "rows": ["Ga 68 (4 O and 1 H, was 5 O) 1.73 21.5 20.9 20.8 21.4 0.84", "O 167 (Ga3) 2.32 4.36 4.33 3.98 4.49 0.34", "Ga 50 (4 O, was 5 O) 2.39 14.9 -21.8 -21.9 -22.6 0.72", "O 78 (Ga3) 2.45 6.32 6.54 6.19 6.72 0.33", "O 75 (Ga3) 2.47 5.70 5.58 5.28 5.74 0.33", "O 135 (Ga3) 2.50 5.10 3.76 3.59 3.89 0.71", "O 83 (Ga4, was Ga3) 2.72 -2.54 3.20 3.05 3.29 0.72", "O 77 (Ga3) 2.74 5.82 5.87 5.46 6.08 0.70", "O 147 (Ga3) 2.80 5.63 6.46 6.06 6.66 0.07", "O 177 (Ga3) 2.81 3.76 4.08 3.77 4.23 0.23", "Ga 30 (4 O) 3.01 -7.5 -8.3 -8.4 -8.7 0.76", "Ga 26 (4 O, was 5 O) 3.02 18.1 22.5 22.5 23.1 0.76", "O 170 (Ga3) 3.35 5.98 4.07 3.82 4.16 0.86", "Ga 8 (6 O, was 5 O) 3.41 18.8 14.7 14.9 15.1 0.62", "O 136 (Ga3) 3.44 3.28 3.63 3.42 3.74 0.14", "Ga 2 (6 O, was 4 O) 3.55 -16.3 -13.4 -13.4 -13.8 0.34", "O 91 (Ga3) 3.56 5.51 5.46 5.01 5.72 0.25", "O 140 (Ga3) 3.72 6.08 5.10 4.73 5.29 0.57", "Ga 31 (4 O) 3.76 15.3 18.5 18.4 18.9 0.37", "Ga 51 (4 O) 3.81 -12.3 -11.9 -12.0 -12.4 0.38"]}, "run_times": ["r²SCAN ground state, with core levels and field gradients, in VASP, 2 runs (180 atoms): 475 to 531 s each on 16 vCPUs (Intel Xeon).", "LAK ground state, with core levels and field gradients, in VASP (180 atoms): 931 s on 16 vCPUs (AMD EPYC).", "HSE06 ground state, with core levels and field gradients, in VASP (180 atoms): 3,239 s on 16 vCPUs (Intel Xeon)."]}